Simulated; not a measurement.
{"formula": "GaVO4", "space_group": "C2/m", "property": "Seebeck coefficient against doping and temperature", "of": {"carriers": "electrons"}, "method": {"name": "Boltzmann equation at a constant relaxation time, on r²SCAN's bands with spin–orbit coupling", "program": "The DFT code and BoltzTraP2 26.3.1", "known_error": "In our only tests with gaps over 1 eV in r²SCAN, on three oxides and TiCoSb, whose gaps reach 2.2 eV, it fell short of all 14 measured coefficients, typically by a third."}, "notes": ["BoltzTraP2 interpolated the bands from 346 k-points that symmetry leaves distinct, and misses further points near the edges by about 1 meV.", "Each mass is that of one parabolic band with as many electrons and the same conductivity or Seebeck coefficient.", "While one sign of carrier conducts, the coefficient depends on how the relaxation time changes with energy, and not on its length. The second set of values has scattering in proportion to the density of states, which in doped crystals missed measurements by more, nearly always falling short, and sometimes had the wrong sign.", "Doping only moves the Fermi level in the static crystal's bands, which is crude at 10²¹ per cm³. Phonon drag and polarons are left out, and whether the crystal can be so doped or so heated isn't calculated.", "The remaining notes are on the crystal's structure and ground state.", "In our tests on thirteen oxides of pentavalent V, the gap in r²SCAN was from 13% narrower than the measured one to 30% wider, and more often wider."], "caution": "Some of these results are doubtful; see the notes after them.", "structure": {"cell": {"a": 12.028, "b": 3.615, "c": 6.548, "beta": 107.58}, "sites": [["Ga", "4i", 0.1991, 0, 0.3076], ["V", "4i", 0.0996, 0, 0.7348], ["O", "4i", 0.0488, 0, 0.3491], ["O", "4i", 0.1366, 0, 0.9978], ["O", "4i", 0.2557, 0, 0.6515], ["O", "4i", 0.3712, 0, 0.3046]], "relaxed_in": "r²SCAN", "starting_structure": "a calculated one from the Alexandria database"}, "values": {"net_doping_per_cm3": [1e+18, 1e+19, 1e+20, 1e+21], "seebeck_coefficient_microvolt_per_K": {"300 K": [-788, -590, -392, -197], "600 K": [-839, -641, -442, -243], "900 K": [-860, -662, -463, -263]}, "seebeck_coefficient_with_scattering_by_density_of_states_microvolt_per_K": {"300 K": [-749, -551, -355, -174], "600 K": [-825, -627, -429, -233], "900 K": [-854, -656, -457, -259]}, "seebeck_coefficient_by_axis_microvolt_per_K": {"best conducting": {"300 K": [-792, -593, -395, -199], "600 K": [-840, -641, -443, -243], "900 K": [-860, -661, -463, -262]}, "second": {"300 K": [-721, -523, -325, -136], "600 K": [-796, -598, -400, -215], "900 K": [-894, -696, -498, -302]}, "third": {"300 K": [-793, -594, -398, -212], "600 K": [-876, -677, -479, -272], "900 K": [-841, -643, -444, -244]}}, "conductivity_over_relaxation_time_1e18_per_ohm_m_s": {"300 K": [0.011, 0.11, 1.1, 10], "600 K": [0.0086, 0.086, 0.86, 8.3], "900 K": [0.007, 0.07, 0.7, 6.7]}, "conductivity_over_relaxation_time_by_axis_1e18_per_ohm_m_s": {"best conducting": {"300 K": [0.03, 0.3, 3.0, 29], "600 K": [0.025, 0.25, 2.4, 24], "900 K": [0.02, 0.2, 2.0, 19]}, "second": {"300 K": [0.0014, 0.014, 0.14, 1.1], "600 K": [0.00072, 0.0072, 0.071, 0.64], "900 K": [0.00057, 0.0057, 0.057, 0.56]}, "third": {"300 K": [0.00058, 0.0058, 0.057, 0.53], "600 K": [0.00056, 0.0056, 0.056, 0.55], "900 K": [0.00048, 0.0048, 0.048, 0.44]}}, "fermi_level_above_the_conduction_band_bottom_eV": {"300 K": [-0.18, -0.12, -0.06, 0.01], "600 K": [-0.41, -0.29, -0.17, -0.04], "900 K": [-0.65, -0.47, -0.29, -0.1]}, "conductivity_mass_in_electron_masses": {"300 K": [2.6, 2.6, 2.6, 2.7], "600 K": [3.3, 3.3, 3.3, 3.4], "900 K": [4.0, 4.0, 4.0, 4.2]}, "seebeck_mass_in_electron_masses": {"300 K": [9.8, 9.8, 9.8, 9.4], "600 K": [7.3, 7.3, 7.2, 6.9], "900 K": [5.7, 5.7, 5.7, 5.4]}, "highest_power_factor_over_relaxation_time_1e10_W_per_m_K2_s": {"300 K": 40, "600 K": 49, "900 K": 47}, "doping_at_that_power_factor_per_cm3": {"300 K": 1e+21, "600 K": 1e+21, "900 K": 1e+21}, "seebeck_coefficient_at_that_power_factor_microvolt_per_K": {"300 K": -197, "600 K": -243, "900 K": -263}, "gap_of_these_bands_eV": 2.56}, "ground_state": {"method": "r²SCAN", "program": "dft", "energy_above_hull_meV_per_atom": 24, "magnetic_order": "none"}, "notes_on_the_results": {"notes": ["The bands have a gap of 2.56 eV, against a gap of 2.57 eV without spin–orbit coupling.", "Within 0.3 eV of their bottom, the conduction bands have minima at a point near k = (0.94, 0.33, −0.37) (2 valleys), at the zone-boundary point k = (1, 0, 0) (one valley, 0.06 eV higher) and at a point near k = (1, 0.37, −0.5) (2 valleys, 0.14 eV higher). Here k is in the reciprocal axes of the conventional cell. Valleys with a barrier of under 15 meV between them count as one.", "The values without an axis are for grains of all orientations side by side. In so low a symmetry the axes are the conductivity's principal ones, which are found anew at each doping and temperature. It can conduct under 5% as well along the second and along the third as it does at best, so the coefficient there is of little use.", "The highest power factor is sought among the dopings of 10¹⁷ to 10²¹ per cm³ that give the coefficient the carriers' own sign, and leave the Fermi level within 0.5 eV of the gap. At 300, 600 and 900 K it is still rising at one of those limits.", "The remaining notes are on the crystal's structure and ground state.", "The crystal lies 24 meV per atom above another structure of this formula, one built by analogy with a form of InVO₄, in space group Cmcm."]}, "run_times": {"this_property": ["r²SCAN+SOC single point with band energies, 2 runs (12 atoms, 80 k-points): 14 s (bands at 86 k-points) and 34 s (bands at 300 k-points) on 16 vCPUs (AMD EPYC).", "BoltzTraP2, band interpolation and Boltzmann transport (12 atoms, 13 bands, 346 irreducible k-points): 8 s on 4 vCPUs (Intel Xeon).", "BoltzTraP2, band interpolation and search for valleys (12 atoms, 13 bands, 346 irreducible k-points): 3 s on 4 vCPUs (Intel Xeon).", "Together these used 14 vCPU-minutes."]}}